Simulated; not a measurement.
{"formula": "Cd2PbSiAs4", "space_group": "I-4", "property": "effective masses", "method": {"name": "r²SCAN+rVV10 without spin–orbit coupling or phonons, as the bare bands' conductivity masses, averaged over each edge's carriers at 300 K", "program": "The DFT code and BoltzTraP2 26.3.1"}, "notes": ["A carrier's mass is the harmonic mean over directions.", "The distance to the next band is the least at one k-point, among the states within 0.1 eV of the edge.", "A density-of-states mass gives the effective density of states at 300 K, and can lie under the conductivity mass where a band isn't parabolic.", "Spin–orbit coupling on its heavy atoms can change the masses markedly.", "Spin–orbit coupling splits a degenerate valence top, and can make the holes' density-of-states mass lighter.", "The remaining notes are on the crystal's structure and ground state.", "Without spin–orbit coupling, the gap in r²SCAN+rVV10 of a compound of Pb, Bi or Po can be far wider than the real one, as it is in PbTe and Bi₂Te₃.", "With spin–orbit coupling a gap in r²SCAN+rVV10 is usually too narrow, so it needn't be nearer the real one than the gap without."], "caution": "Some of these results are doubtful; see the notes after them.", "values": {"electron_mass_mₑ": 0.022, "electron_masses_by_direction_mₑ": {"in the ab plane": 0.02, "along c": 0.027}, "electron_density_of_states_mass_mₑ": 0.017, "effective_density_of_conduction_states_at_300_K_per_cm3": 5.7e+16, "conduction_bottom_at": "Γ", "distance_to_the_next_conduction_band_eV": 1.65, "hole_mass_mₑ": 0.53, "hole_masses_by_direction_mₑ": {"in the ab plane": 0.59, "along c": 0.44}, "hole_density_of_states_mass_mₑ": 1.5, "effective_density_of_valence_states_at_300_K_per_cm3": 4.5e+19, "valence_top_at": "Γ", "distance_to_the_next_valence_band_eV": 0.0}, "structure": {"cell": {"a": 6.029, "c": 11.663}, "sites": [["Cd", "2a", 0, 0, 0], ["Cd", "2c", 0, 0.5, 0.25], ["Pb", "2b", 0, 0, 0.5], ["Si", "2d", 0, 0.5, 0.75], ["As", "8g", 0.2231, 0.2655, 0.8636]], "relaxed_in": "r²SCAN+rVV10", "starting_structure": "a calculated one from the Open Quantum Materials Database"}, "ground_state": {"method": "r²SCAN+rVV10", "program": "dft", "energy_above_hull_meV_per_atom": 56, "magnetic_order": "none"}, "notes_on_the_results": {"notes": ["Two bands meet at the valence top, to within 5 meV.", "Spin–orbit coupling may invert these bands, which would make these masses false.", "The gap of these bands, 0.11 eV, is well under HSE06's with spin–orbit coupling, 0.30, so a light band's mass is probably too light."], "on_the_method": {"known_error": "These bands' gap is far from HSE06's, which our tests don't cover, and a light band's mass can then be off by a factor of two or more."}}, "run_times": {"this_property": ["r²SCAN+rVV10 single point with band energies (8 atoms, 5×5×5 k-mesh, bands at 39 k-points): 22 s on 4 vCPUs (Intel Xeon).", "r²SCAN+rVV10 single point with band energies, 5 runs (8 atoms, 5×5×5 k-mesh): from 15 s (bands at 264 k-points) to 41 s (bands at 320 k-points) on 16 vCPUs (Intel Xeon), summing to 1.9 min.", "BoltzTraP2, band interpolation and Boltzmann transport (8 atoms, 4 bands, 770 irreducible k-points): 19 s on 4 vCPUs (Intel Xeon).", "Together these used 34 vCPU-minutes."]}}